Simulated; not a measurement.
{"title": "HCl replacing CH₃ on (*N)₂(*NH)Si(CH₃), on β-Si₃N₄(0001) with 6.0 NH₂ and 6.0 NH per nm²", "sort": "exchange of an end group", "process": "chemical etching, by neutral molecules or atoms in a vacuum, with no ions, light or solvent", "equation": "(*N)₂(*NH)Si(CH₃) + HCl(g) → (*N)₂(*NH)SiCl + CH₄(g)", "notation": "A star marks an atom that is bound to the rest of the solid, a dot a dangling bond, and (g) one molecule or atom in the gas.", "surface": "β-Si₃N₄(0001) with 6.0 NH₂ and 6.0 NH per nm². On the reacting Si atom, CH₃ took the place of NH₂.", "molecules": ["HCl, hydrogen chloride"], "series": [{"series": "A molecule breaks one of a surface atom's bonds (the proton's relay: none; the surface: β-Si₃N₄(0001) with 6.0 NH₂ and 6.0 NH per nm²; the site: 1; the bond: to CH₃; the atom's end groups: (CH₃); the atom's bonds to the solid: 3)", "what_changes": "the etchant", "here": "HCl"}, {"series": "A molecule breaks one of a surface atom's bonds (the etchant: HCl; the proton's relay: none; the surface: β-Si₃N₄(0001) with 6.0 NH₂ and 6.0 NH per nm²; the site: 1; the atom's bonds to the solid: 3; the kind of bond: an end group's)", "what_changes": "the atom's end groups", "here": "(CH₃), bond to CH₃"}, {"series": "A molecule breaks one of a surface atom's bonds (the etchant: HCl; the proton's relay: none; the atom's end groups: (CH₃); the atom's bonds to the solid: 3; the kind of bond: an end group's)", "what_changes": "the surface and its site", "here": "β-Si₃N₄(0001) with 6.0 NH₂ and 6.0 NH per nm²; site 1; (*N)₂(*NH)Si(CH₃); bond to CH₃"}], "method": {"slab": "The slab was cut from the bulk crystal, with five atomic planes. Its lowest layers are held at the bulk's places, and their cut bonds are capped with H. Its top was annealed with the learned potential PET-MAD-S 1.6, and r²SCAN+rVV10 then chose among several forms. For this record DFT relaxed all but the 60 held atoms of the slab's 160 (Si₄₅CH₄₆N₆₈), in a periodic cell of 13.16 by 13.16 Å at 120° (1.50 nm²) that is 25 Å high. The cell's sides and the held atoms' places were set beforehand, with our DFT code, another plane-wave PAW code.", "dft": "Plane-wave PAW DFT in VASP 6.6.1, with a cutoff of 500 eV, the Γ point alone, Gaussian smearing of 0.01 eV and a dipole correction. Each gas is one molecule in a box, at the same cutoff. The PAW datasets are VASP's C_GW_new, Cl_h, H_GW, N_GW_new and Si, whose projectors are applied in real space on slabs. Structures were converged on r²SCAN+rVV10's own forces, to 0.03 eV/Å unless a doubt says otherwise, by our optimiser, in which a learned potential only chooses the next point. Each energy is then a single point from a fresh start, with its total moment held at a whole number. Where a closed shell on a slab had orbitals that polarise easily, or a narrow gap, a start with opposed moments was tried too, and a triplet if that won, if the gap was narrow or, in r²SCAN+rVV10, if one atom had filled and empty levels close together. A molecule with a small gap was tried at other total moments. Other methods began from r²SCAN+rVV10's moments, and on a slab kept an open shell's total. The lowest state is given, and that search can miss a lower one. The values in HSE06-D3(BJ), rev-vdW-DF2 and RPBE are such single points on r²SCAN+rVV10's structures, and not those methods' own minima or saddles. RPBE has no dispersion term, so can put a state that dispersion binds, as it does a large adsorbed molecule, far too high. Short launches in RPBE start each run, seed its spins, and print the charges of r²SCAN+rVV10's orbitals, which they then hold still. Their energies and forces, of which VASP can warn, aren't used. HSE06's exact exchange is on VASP's coarser grid (PRECFOCK = Fast), which by an estimate puts about 1% of such cases off by 0.02 to 0.05 eV, or over 10% of a small value.", "search": "Paths were searched with the potential PET-MAD (PET-MAD-S 1.6, learned from r²SCAN without spin), with D3(BJ) added. From 1 choice of reacting atoms it relaxed 197 poses with the bonds half made, tried to climb from 10 of them to saddles, and drove the bonds from 16 other starts, and found 22 paths, repeats included. 2 of the lowest paths were then tried in DFT. The record gives one that runs downhill from the gas if there is one, and otherwise the lowest, preferring those without side reactions. Each saddle has a negative curvature in DFT, and was followed down on both sides. A lower path, or another reaction altogether, may exist. Any barrier between the gas and the path's start wasn't searched for in DFT. Beside those counts, a second search from 23 new starts, with another learned potential, offered DFT one further path. The path that is given came from it. The lowest product was also sought by a second search, from new starts. Adsorbed forms were then sought again, by 228 relaxations on PET-MAD, this time also keeping those in which a proton passes to a base. Some began on the nearby NH₂ groups, which was only tried for hydrogen halides. DFT relaxed 4 of the new forms, which gave the adsorbed complex.", "clusters": "A value “on a cluster” is the slab's in HSE06-D3(BJ), plus the named method's less HSE06-D3(BJ)'s on CH13ClN4Si2, which is cut from each structure around the reacting atoms, with H on its 6 cut bonds. A gas is its own cluster. Those runs are PySCF's, all-electron and scalar-relativistic (X2C), with density fitting and no counterpoise correction. The functionals are in x2c-TZVPPall with added diffuse functions, and the VV10 and rVV10 terms are evaluated on densities that were converged without them. CCSD(T) is on restricted Hartree–Fock orbitals in x2c-TZVPPall, with a frozen core, and without the empty natural orbitals that MP2 and HSE06 hardly fill. MP2 adds those orbitals and the step to x2c-QZVPPall with diffuse functions, without extrapolating. Whatever the cluster leaves out, such as most of a molecule's binding by dispersion, stays the hybrid's. As a test of the cut, the change from r²SCAN+rVV10 to HSE06-D3(BJ) in the barrier differs by 0.01 eV between cluster and slab, or 0% of that value. In six steps of deposition, ωB97M-V's values on a cluster lay a mean 0.07 eV (6%) from its values on the whole slab in our DFT code, mostly binding more, and 0.19 eV (25%) for one adsorption.", "zero_point_terms": "They are harmonic, from the vibrations of 11 atoms at and around the reacting bonds, with all the others held. DFT's are from central differences of 0.03 Å, which soften the turning of an X–H, so that a free H₂'s or HF's reads up to about 200i cm⁻¹. "}, "known_errors": ["Where 17 saddles from the same search were set against experiments, mostly for small molecules on silicon and metals, r²SCAN+rVV10's energy from the gas was off by 0.38 eV on average (70% of their mean size), and too low in 16. Against seven measured activation energies of eliminations from silanes, halodisilanes and germanes in the gas, r²SCAN+rVV10 with zero-point terms was off by 0.18 eV on average (8%), and missed our mark on the changes between like reactions (0.28 eV off, or about 100% of their mean size). On those molecules ωB97M-V (7%) and CCSD(T) (5%) met our marks. The highest step of one atom's removal didn't predict the measured activation energies of eight whole etches of Si and SiO₂, and missed our mark. Three of those, all by halogens or their atoms, had a stage for which no path to a stable product was found, and the other five were off by 0.8 eV on average (about 80%). These checks, and any counts of repeated searches, are from calculations in our DFT code, another code. The quickest 26 of 28 steps that were searched afresh in both codes had the same sort of outcome, though in one a search found only a part of the path. Their r²SCAN+rVV10 barriers and other energies differed by a mean 0.018 eV (under 2%), and by at most 0.05 eV but for two reaction energies (0.13 and 0.28 eV), whose searches probably found different products. The other 2 weren't compared.", "In a random 44 steps with a whole barrier, a harder search from another seed moved that by a mean 0.04 eV (3%), and lowered no highest saddle by over 0.05 eV, but in two it found only a barrier 0.3 or 0.5 eV (5 or 48%) higher. Of eight with a partial or stray path, it lowered one by 1.05 eV (75% of those barriers' mean). Of 11 with no barrier, it gave a saddle in one. ", "Energies are electronic ones, extrapolated to no smearing, with no zero-point, thermal or entropy terms and no spin–orbit coupling. They hold for this slab and coverage, and the slab's size wasn't varied for this case.", "A lower adsorbed form may still lie nearby. "], "doubts": ["The crystal's own narrow channels run straight through the slab, to its held back.", "Some of these results are doubtful; see the notes after them."], "reacting_bonds": {"mechanism_searched": "The reacting Si atom gains Cl, and the C atom from which it parts gains H.", "site_and_mechanism": "directly", "bonds_to_form": ["Si85–Cl161", "C157–H162"], "bonds_to_break": ["Cl161–H162", "Si85–C157"]}, "outcome": "Two saddles were found on the path.", "values": [{"quantity": "barrier", "definition": "The energy of saddle 2 less that of the adsorbed complex. It's the path's largest rise from a minimum to a later saddle. The path itself starts 0.88 eV above the latter, and no barrier between those two was calculated. Each method takes its own largest such value, among the sound states that it calculated, so in CCSD(T) on a cluster, RPBE and ωB97M-V on a cluster it's from the adsorbed complex to saddle 1.", "eV": {"r²SCAN+rVV10": 1.99, "CCSD(T) on a cluster": 2.1, "HSE06-D3(BJ)": 2.08, "rev-vdW-DF2": 1.9, "RPBE": 1.82, "ωB97M-V on a cluster": 2.03}, "agreement": "The slab's 3 methods with dispersion span 0.18 eV, or 9% of r²SCAN+rVV10's value.", "zero_point_term_to_add_eV": {"r²SCAN+rVV10": -0.06}}, {"quantity": "saddle's energy from the gas", "definition": "The energy of saddle 2 less that of the reactants apart. It's negative where the saddle lies below the gas's level. Each method takes its own largest such value, among the sound states that it calculated, so in CCSD(T) on a cluster, RPBE and ωB97M-V on a cluster it's from the reactants apart to saddle 1.", "eV": {"r²SCAN+rVV10": 0.94, "CCSD(T) on a cluster": 1.24, "HSE06-D3(BJ)": 1.02, "rev-vdW-DF2": 0.95, "RPBE": 1.38, "ωB97M-V on a cluster": 1.1}, "agreement": "The slab's 3 methods with dispersion agree on the sign, and span 0.08 eV, or 9% of r²SCAN+rVV10's value. RPBE, without dispersion, has the same sign as r²SCAN+rVV10.", "zero_point_term_to_add_eV": {"r²SCAN+rVV10": 0.07}}, {"quantity": "reverse barrier", "definition": "The energy of saddle 2 less that of the path's end. It's the largest such rise on the way back from the path's end. Each method takes its own largest such value, among the sound states that it calculated, so in CCSD(T) on a cluster, RPBE and ωB97M-V on a cluster it's from the path's end to saddle 1.", "eV": {"r²SCAN+rVV10": 2.37, "CCSD(T) on a cluster": 2.64, "HSE06-D3(BJ)": 2.44, "rev-vdW-DF2": 2.3, "RPBE": 2.56, "ωB97M-V on a cluster": 2.51}, "agreement": "The slab's 3 methods with dispersion span 0.14 eV, or 6% of r²SCAN+rVV10's value.", "zero_point_term_to_add_eV": {"r²SCAN+rVV10": -0.01}}, {"quantity": "largest rise", "definition": "Each method's own largest rise from one state to a later one, between the reactants and the products, among the states that it calculated. In r²SCAN+rVV10 it's from the adsorbed complex to saddle 2.", "eV": {"r²SCAN+rVV10": 1.99, "CCSD(T) on a cluster": 2.1, "HSE06-D3(BJ)": 2.08, "rev-vdW-DF2": 1.9, "RPBE": 1.82, "ωB97M-V on a cluster": 2.03}, "agreement": "The slab's 3 methods with dispersion span 0.18 eV, or 9% of r²SCAN+rVV10's value.", "zero_point_term_to_add_eV": {"r²SCAN+rVV10": -0.06}}, {"quantity": "adsorption energy", "definition": "The energy of the adsorbed complex less that of the reactants apart. It's negative where the gas binds, and includes a proton's move to a base. Only places near the reacting sites were searched.", "eV": {"r²SCAN+rVV10": -1.06, "CCSD(T) on a cluster": -0.86, "HSE06-D3(BJ)": -1.05, "rev-vdW-DF2": -0.95, "RPBE": -0.44, "ωB97M-V on a cluster": -0.93}, "agreement": "The slab's 3 methods with dispersion agree on the sign, and span 0.11 eV, or 10% of r²SCAN+rVV10's value. RPBE, without dispersion, has the same sign as r²SCAN+rVV10.", "zero_point_term_to_add_eV": {"r²SCAN+rVV10": 0.14}}, {"quantity": "reaction energy", "definition": "The energy of the products apart less that of the reactants apart. It's negative where the step releases energy. The surface after was relaxed from this path's end, and may not be in its lowest form.", "eV": {"r²SCAN+rVV10": -1.3, "CCSD(T) on a cluster": -1.25, "HSE06-D3(BJ)": -1.27, "rev-vdW-DF2": -1.23, "RPBE": -1.26, "ωB97M-V on a cluster": -1.27}, "agreement": "The slab's 3 methods with dispersion agree on the sign, and span 0.07 eV, or 5% of r²SCAN+rVV10's value. RPBE, without dispersion, has the same sign as r²SCAN+rVV10.", "zero_point_term_to_add_eV": {"r²SCAN+rVV10": 0.07}}, {"quantity": "reaction energy before anything leaves", "definition": "The energy of the path's end less that of the reactants apart.", "eV": {"r²SCAN+rVV10": -1.43, "CCSD(T) on a cluster": -1.4, "HSE06-D3(BJ)": -1.42, "rev-vdW-DF2": -1.35, "RPBE": -1.18, "ωB97M-V on a cluster": -1.41}, "agreement": "The slab's 3 methods with dispersion agree on the sign, and span 0.08 eV, or 6% of r²SCAN+rVV10's value. RPBE, without dispersion, has the same sign as r²SCAN+rVV10.", "zero_point_term_to_add_eV": {"r²SCAN+rVV10": 0.08}}, {"quantity": "desorption energy of what leaves", "definition": "The energy of the products apart less that of the path's end. It includes the surface's relaxation afterwards, and no barrier to it was searched for.", "eV": {"r²SCAN+rVV10": 0.14, "CCSD(T) on a cluster": 0.14, "HSE06-D3(BJ)": 0.15, "rev-vdW-DF2": 0.12, "RPBE": -0.08, "ωB97M-V on a cluster": 0.14}, "agreement": "The slab's 3 methods with dispersion agree on the sign, and span 0.03 eV, or 21% of r²SCAN+rVV10's value. RPBE, without dispersion, has the opposite sign to r²SCAN+rVV10.", "zero_point_term_to_add_eV": {"r²SCAN+rVV10": -0.02}}], "rate_constants": {"about": "log₁₀ of rates in s⁻¹ over one saddle at one site, by harmonic transition-state theory. Each takes its method's energies, and r²SCAN+rVV10's quantum vibrations of the atoms that the zero-point terms cover, with those under 50 cm⁻¹ raised to that. The spread is that of the methods with dispersion. It isn't the whole error, since tunnelling, other paths, anharmonic motion and the other atoms' entropy are left out. None is given where a barrier is too low for the theory, or from a molecule that the method binds by under 3kT. They haven't been checked against measurements, and aren't rates of growth or etching.", "tables": [{"of": "From the gas over saddle 2. It's for a free site and an ideal gas at 1 Torr, and holds while adsorbed molecules mostly desorb again. None is given where they would mostly fill the site. In CCSD(T) on a cluster, RPBE and ωB97M-V on a cluster another of the path's rises is larger, so there the step can be slower than this.", "rates": [{"celsius": 250, "log10_per_second": {"r²SCAN+rVV10": -6.2, "CCSD(T) on a cluster": -8.8, "HSE06-D3(BJ)": -7.0, "rev-vdW-DF2": -6.3, "RPBE": -9.8, "ωB97M-V on a cluster": -7.2}, "spread_in_decades": 2.6}, {"celsius": 600, "log10_per_second": {"r²SCAN+rVV10": -2.1, "CCSD(T) on a cluster": -3.7, "HSE06-D3(BJ)": -2.6, "rev-vdW-DF2": -2.2, "RPBE": -4.3, "ωB97M-V on a cluster": -2.7}, "spread_in_decades": 1.6}]}, {"of": "From the adsorbed complex over saddle 2. In CCSD(T) on a cluster, RPBE and ωB97M-V on a cluster another of the path's rises is larger, so there the step can be slower than this. ", "rates": [{"celsius": 25, "log10_per_second": {"r²SCAN+rVV10": -19.3, "CCSD(T) on a cluster": -20.5, "HSE06-D3(BJ)": -20.7, "rev-vdW-DF2": -17.7, "RPBE": -15.2, "ωB97M-V on a cluster": -19.0}, "spread_in_decades": 3.0}, {"celsius": 250, "log10_per_second": {"r²SCAN+rVV10": -4.8, "CCSD(T) on a cluster": -5.5, "HSE06-D3(BJ)": -5.6, "rev-vdW-DF2": -3.9, "RPBE": -2.5, "ωB97M-V on a cluster": -4.7}, "spread_in_decades": 1.7}, {"celsius": 600, "log10_per_second": {"r²SCAN+rVV10": 2.9, "CCSD(T) on a cluster": 2.5, "HSE06-D3(BJ)": 2.4, "rev-vdW-DF2": 3.4, "RPBE": 4.3, "ωB97M-V on a cluster": 3.0}, "spread_in_decades": 1.0}]}, {"of": "Backwards from the path's end over saddle 2. The molecule can desorb instead, so this doesn't rank gases by how readily they react. In CCSD(T) on a cluster and ωB97M-V on a cluster another of the path's rises is larger, so there the step can be slower than this.", "rates": [{"celsius": 25, "log10_per_second": {"r²SCAN+rVV10": -28.8, "CCSD(T) on a cluster": -32.8, "HSE06-D3(BJ)": -30.0, "rev-vdW-DF2": -27.7, "RPBE": null, "ωB97M-V on a cluster": -30.2}, "spread_in_decades": 5.1}]}]}, "notes": ["In the adsorbed complex a proton is already shared or has passed to a base, and no other bond has changed. That is the lowest state found before the highest saddle.", "A separate search over sites and conformers found no product of this equation alone that lies more than 0.05 eV below this path's.", "The first search's path had its top at +0.94 eV from the reactants apart in r²SCAN+rVV10, and a saddle at which none of the step's bonds was clearly changing. So the search was repeated from another seed. That gave a path whose saddles and end reach +0.94 eV, and whose reaction energy, with any further reactions, is -1.29 eV. It was less sound or not clearly better, so this record gives the first. The first's reaction energy is -1.30 eV."], "states": {"about": "All of these are r²SCAN+rVV10's, unless a key names another method. An atom's number is its place in the cell, and a bonded neighbour is any atom within about 1.3 times the sum of the covalent radii, which at a saddle can be a mere contact. Energies count from the surface before the step, with any arriving gas far away. An imaginary wavenumber is from DFT's curvature along a direction that the optimiser's model gave, so its size is roughly a lower limit. Stiff vibrations are the harmonic ones above 1300 cm⁻¹, of the atoms around the reacting bonds alone. A slab's gap and edges are those of the whole thin slab at its k-points, surface states and underside included, so they aren't the material's own. Where a molecule has no bound empty level, its LUMO is a state of its box. The dipole is the whole cell's, and is positive where its positive end is on top. Bader's charges are from VASP's smooth valence density, in basins that critic2 found, and in tests lay up to 0.23 e from those of our DFT code (about 6% of Si's, and 10% of H's). ", "in_order": [{"state": "the surface before the step", "is": "a minimum", "lengths_Å": {"Si85–C157": 1.87}, "stiff_vibrations_per_cm": [1435, 1448, 2999, 3079, 3115, 3384], "bonded_neighbours_Å": {"Si85": "N99 1.71, N94 1.74, N79 1.74, C157 1.87", "C157": "H158 1.09, H159 1.09, H160 1.10, Si85 1.87"}, "bader_charges_e": {"Si85": 3.02, "C157": -0.63}, "gap_eV": {"r²SCAN+rVV10": 3.74, "HSE06-D3(BJ)": 4.18}, "band_edges_from_the_vacuum_eV": {"r²SCAN+rVV10": {"highest_filled": -4.31, "lowest_empty": -0.57}, "HSE06-D3(BJ)": {"highest_filled": -4.92, "lowest_empty": -0.74}}, "dipole_e_Å": 0.7}, {"state": "the arriving gas", "is": "a molecule of HCl", "lengths_Å": {"Cl161–H162": 1.28}, "stiff_vibrations_per_cm": [2979], "bonded_neighbours_Å": {"Cl161": "H162 1.28", "H162": "Cl161 1.28"}, "bader_charges_e": {"Cl161": -0.3, "H162": 0.3}, "homo_lumo_gap_eV": {"r²SCAN+rVV10": 7.79, "HSE06-D3(BJ)": 8.3}}, {"state": "the adsorbed complex", "is": "a minimum off the path, the lowest that was found before the step's heavy atoms react, which may lie at another site", "energy_eV": -1.06, "lengths_Å": {"Cl161–H162": 1.93, "H162–N148": 1.07, "H162–H154": 1.64}, "stiff_vibrations_per_cm": [1432, 1450, 2550, 3004, 3083, 3119, 3399], "bonded_neighbours_Å": {"N148": "H151 1.02, H154 1.03, H162 1.07, Si91 1.84", "H154": "N148 1.03", "Cl161": "none", "H162": "N148 1.07"}, "bader_charges_e": {"N148": -1.55, "H154": 0.52, "Cl161": -0.77, "H162": 0.54, "sum over the atoms from the gas": -0.24}, "gap_eV": {"r²SCAN+rVV10": 4.09, "HSE06-D3(BJ)": 4.62}, "dipole_e_Å": 0.03, "other_bonds_since_the_reactants": "N148–H162 formed"}, {"state": "the path's start", "is": "a minimum", "energy_eV": -0.18, "lengths_Å": {"Si85–Cl161": 4.82, "C157–H162": 2.46, "Cl161–H162": 1.29, "Si85–C157": 1.88}}, {"state": "saddle 1", "is": "a saddle", "energy_eV": 0.9, "lengths_Å": {"Si85–Cl161": 3.65, "C157–H162": 1.19, "Cl161–H162": 1.9, "Si85–C157": 2.13}, "angles_deg": {"H162–Cl161–Si85": 25, "C157–Si85–Cl161": 55, "Cl161–H162–C157": 150, "Si85–C157–H162": 71}, "stiff_vibrations_per_cm": [1355, 1453, 1477, 2063, 2906, 3074, 3179, 3420], "bonded_neighbours_Å": {"Si85": "N99 1.68, N94 1.69, N79 1.71, C157 2.13", "C157": "H158 1.09, H160 1.09, H159 1.11, H162 1.19, Si85 2.13", "Cl161": "none", "H162": "C157 1.19"}, "bader_charges_e": {"Si85": 3.02, "C157": -0.52, "Cl161": -0.74, "H162": 0.29}, "gap_eV": {"r²SCAN+rVV10": 4.2, "HSE06-D3(BJ)": 4.76}, "dipole_e_Å": -0.15}, {"state": "intermediate 1", "is": "a minimum", "energy_eV": 0.89, "lengths_Å": {"Si85–Cl161": 3.76, "C157–H162": 1.14, "Cl161–H162": 2.07, "Si85–C157": 2.23}}, {"state": "saddle 2", "is": "a saddle", "energy_eV": 0.94, "lengths_Å": {"Si85–Cl161": 3.8, "C157–H162": 1.11, "Cl161–H162": 2.64, "Si85–C157": 2.61}, "angles_deg": {"H162–Cl161–Si85": 30, "C157–Si85–Cl161": 57, "Cl161–H162–C157": 112, "Si85–C157–H162": 47}, "stiff_vibrations_per_cm": [1338, 1469, 1533, 2855, 3062, 3152, 3196, 3277], "bonded_neighbours_Å": {"Si85": "N99 1.66, N94 1.66, N79 1.68", "C157": "H160 1.09, H159 1.09, H158 1.09, H162 1.11", "Cl161": "none", "H162": "C157 1.11"}, "bader_charges_e": {"Si85": 2.97, "C157": 0.05, "Cl161": -0.81, "H162": -0.07}, "gap_eV": {"r²SCAN+rVV10": 3.52, "HSE06-D3(BJ)": 4.38}, "dipole_e_Å": -0.39}, {"state": "the path's end", "is": "a minimum", "energy_eV": -1.43, "lengths_Å": {"Si85–Cl161": 2.11, "C157–H162": 1.09, "Cl161–H162": 3.24, "Si85–C157": 5.92}, "bonded_neighbours_Å": {"Si85": "N99 1.69, N94 1.71, N79 1.72, Cl161 2.11", "C157": "H162 1.09, H158 1.09, H160 1.09, H159 1.09", "Cl161": "Si85 2.11", "H162": "C157 1.09"}, "bader_charges_e": {"Si85": 3.05, "C157": 0.09, "Cl161": -0.79, "H162": 0.01}, "gap_eV": {"r²SCAN+rVV10": 3.88, "HSE06-D3(BJ)": 4.33}, "dipole_e_Å": 0.51}, {"state": "the surface after the step", "is": "a minimum", "lengths_Å": {"Si85–Cl161": 2.1}, "stiff_vibrations_per_cm": [3388], "bonded_neighbours_Å": {"Si85": "N99 1.69, N94 1.71, N79 1.72, Cl161 2.10", "Cl161": "Si85 2.10"}, "bader_charges_e": {"Si85": 3.05, "Cl161": -0.79}, "gap_eV": {"r²SCAN+rVV10": 3.91, "HSE06-D3(BJ)": 4.36}, "band_edges_from_the_vacuum_eV": {"r²SCAN+rVV10": {"highest_filled": -4.51, "lowest_empty": -0.6}, "HSE06-D3(BJ)": {"highest_filled": -5.13, "lowest_empty": -0.77}}, "dipole_e_Å": 0.53}, {"state": "the leaving gas", "is": "a molecule of CH₄", "lengths_Å": {"C157–H162": 1.09}, "bonded_neighbours_Å": {"C157": "H160 1.09, H159 1.09, H162 1.09, H158 1.09", "H162": "C157 1.09"}, "bader_charges_e": {"C157": 0.01, "H162": -0.01}, "homo_lumo_gap_eV": {"r²SCAN+rVV10": 9.68, "HSE06-D3(BJ)": 10.15}}]}, "structures": {"about": "Positions in Å of the reacting groups and the atoms that hold them, with the vacuum along +z. The minima and saddles are r²SCAN+rVV10's. The slab is periodic in its plane, so two bonded atoms may be printed a cell apart.", "the path's start": "N79 1.96 1.37 11.55; Si85 1.54 2.20 13.02; N94 2.20 3.80 13.16; N99 -0.16 2.42 12.95; C157 1.94 1.32 14.64; H158 1.23 0.51 14.82; H159 2.94 0.90 14.74; H160 1.85 2.10 15.41; Cl161 -0.46 1.97 17.40; H162 0.38 1.53 16.54", "saddle 1": "N79 1.98 1.38 11.55; Si85 1.52 2.28 12.94; N94 2.20 3.81 13.17; N99 -0.15 2.36 12.95; C157 2.25 1.34 14.72; H158 2.01 0.33 15.05; H159 2.94 1.20 13.86; H160 2.86 1.90 15.43; Cl161 -0.03 2.52 16.24; H162 1.23 1.89 14.97", "saddle 2": "N79 2.00 1.39 11.53; Si85 1.50 2.35 12.83; N94 2.20 3.81 13.20; N99 -0.16 2.36 12.95; C157 2.40 1.21 14.99; H158 2.24 0.33 15.63; H159 3.19 0.99 14.28; H160 2.60 2.10 15.59; Cl161 -0.23 2.65 16.20; H162 1.38 1.33 14.57", "the path's end": "N79 1.96 1.38 11.56; Si85 1.52 2.25 12.98; N94 2.19 3.81 13.14; N99 -0.16 2.41 12.94; C157 5.10 -0.29 16.95; H158 4.46 -0.76 17.70; H159 6.02 -0.87 16.85; H160 5.34 0.72 17.28; Cl161 2.02 1.33 14.81; H162 4.59 -0.25 15.99"}, "notes_on_the_results": {"doubts": ["The path's start lies 0.88 eV above the adsorbed complex. No path up to it was converged, so a higher saddle may lie there.", "At saddle 2 none of the step's own bonds is clearly forming or breaking: each is either well beyond a bond's length or little changed by the unstable mode, in which H159 moves most. So it's either a very loose saddle or that of another motion on the way, such as a group's turning. Values that rest on it are this path's, and a better path may lie lower."]}, "run_times": ["relaxations with the learned potential PET-MAD and D3(BJ) (160 atoms): 130 s on 8 vCPUs (AMD EPYC).", "search for the step's paths with the learned potential PET-MAD and D3(BJ), 2 runs (162 atoms): 6,944 to 9,190 s each on 16 vCPUs (AMD EPYC).", "starts for a second search with the learned potential PET-MAD and D3(BJ), 2 runs (162 atoms): 606 to 678 s each on 8 vCPUs (AMD EPYC).", "searches for saddles and their ends with a learned potential, and not DFT, 2 runs (162 atoms): 56 to 72 s each on one shared H100.", "single points on a second search's paths with the learned potential PET-MAD and D3(BJ), 2 runs (162 atoms): 105 to 137 s each on 4 vCPUs (AMD EPYC, Intel Xeon).", "search for the lowest product with the learned potential PET-MAD and D3(BJ) (162 atoms): 453 s on 16 vCPUs (AMD EPYC).", "first guesses at the step's saddles with the learned potential PET-MAD and D3(BJ) (162 atoms): 914 s on 16 vCPUs (AMD EPYC).", "relaxations with a learned potential, and not DFT (157 atoms): 16 s on one shared H100.", "checks of the proposed structures with the learned potential PET-MAD and D3(BJ) (162 atoms): 49 s on 8 vCPUs (AMD EPYC).", "search for adsorbed complexes with the learned potential PET-MAD and D3(BJ), 2 runs (162 atoms): 863 to 2,105 s each on 16 vCPUs (AMD EPYC).", "single points of a molecule or a capped cluster in HSE06-D3(BJ), ωB97M-V, r²SCAN+rVV10, in a triple-zeta basis, in PySCF, 8 runs (2 to 21 atoms): 6 to 155 s each on 8 vCPUs (AMD EPYC).", "CCSD(T) of a molecule or a capped cluster in a triple-zeta basis, with MP2 in a quadruple-zeta one, in PySCF, 6 runs (16 to 21 atoms): 305 to 599 s each on 16 vCPUs (AMD EPYC, Intel Xeon).", "CCSD(T) of a molecule or a capped cluster in a triple-zeta basis, with MP2 in a quadruple-zeta one, in PySCF, 2 runs (2 to 5 atoms): 8 to 9 s each on 8 vCPUs (AMD EPYC)."]}